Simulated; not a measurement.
{"formula": "Rb2Pt3S4", "space_group": "Fmmm", "property": "Seebeck coefficient against doping and temperature", "of": {"carriers": "electrons"}, "method": {"name": "Boltzmann equation at a constant relaxation time, on HSE06's bands with spin–orbit coupling, as our own script fitted them to its levels and r²SCAN's", "program": "The DFT code and BoltzTraP2 26.3.1", "known_error": "In our only tests with gaps over 1 eV in r²SCAN, on three oxides and TiCoSb, whose gaps reach 2.2 eV, it fell short of all 14 measured coefficients, typically by a third."}, "notes": ["BoltzTraP2 interpolated the bands from 268 k-points that symmetry leaves distinct, and misses further points near the edges by about 1 meV.", "Each mass is that of one parabolic band with as many electrons and the same conductivity or Seebeck coefficient.", "The values without an axis are for grains of all orientations side by side.", "While one sign of carrier conducts, the coefficient depends on how the relaxation time changes with energy, and not on its length. The second set of values has scattering in proportion to the density of states, which in doped crystals missed measurements by more, nearly always falling short, and sometimes had the wrong sign.", "The highest power factor is sought among the dopings of 10¹⁷ to 10²¹ per cm³ that give the coefficient the carriers' own sign, and leave the Fermi level within 0.5 eV of the gap.", "Doping only moves the Fermi level in the static crystal's bands, which is crude at 10²¹ per cm³. Phonon drag and polarons are left out, and whether the crystal can be so doped or so heated isn't calculated.", "The remaining notes are on the crystal's structure and ground state.", "The gap in r²SCAN+rVV10 is typically 20 to 30% too narrow, by our tests."], "values": {"net_doping_per_cm3": [1e+18, 1e+19, 1e+20, 1e+21], "seebeck_coefficient_microvolt_per_K": {"300 K": [-588, -392, -210, -79], "600 K": [-695, -497, -303, -122], "900 K": [-738, -540, -343, -150]}, "seebeck_coefficient_with_scattering_by_density_of_states_microvolt_per_K": {"300 K": [-507, -310, -129, -49], "600 K": [-616, -419, -227, -76], "900 K": [-677, -478, -283, -103]}, "seebeck_coefficient_by_axis_microvolt_per_K": {"a": {"300 K": [-573, -376, -192, -66], "600 K": [-676, -479, -285, -114], "900 K": [-728, -529, -332, -145]}, "b": {"300 K": [-639, -442, -262, -96], "600 K": [-732, -534, -336, -138], "900 K": [-760, -561, -363, -161]}, "c": {"300 K": [-592, -395, -214, -82], "600 K": [-697, -499, -304, -120], "900 K": [-736, -538, -340, -144]}}, "conductivity_over_relaxation_time_1e18_per_ohm_m_s": {"300 K": [0.03, 0.3, 2.9, 25], "600 K": [0.025, 0.25, 2.5, 21], "900 K": [0.02, 0.2, 2.0, 17]}, "conductivity_over_relaxation_time_by_axis_1e18_per_ohm_m_s": {"a": {"300 K": [0.053, 0.53, 4.9, 32], "600 K": [0.038, 0.38, 3.6, 28], "900 K": [0.028, 0.28, 2.8, 23]}, "b": {"300 K": [0.015, 0.15, 1.6, 21], "600 K": [0.018, 0.18, 1.8, 19], "900 K": [0.017, 0.17, 1.6, 15]}, "c": {"300 K": [0.024, 0.24, 2.3, 21], "600 K": [0.021, 0.21, 2.0, 18], "900 K": [0.017, 0.17, 1.6, 14]}}, "fermi_level_above_the_conduction_band_bottom_eV": {"300 K": [-0.11, -0.05, 0.02, 0.14], "600 K": [-0.28, -0.17, -0.04, 0.12], "900 K": [-0.49, -0.31, -0.13, 0.08]}, "conductivity_mass_in_electron_masses": {"300 K": [0.92, 0.93, 0.96, 1.1], "600 K": [1.1, 1.1, 1.1, 1.3], "900 K": [1.4, 1.4, 1.4, 1.6]}, "seebeck_mass_in_electron_masses": {"300 K": [2.1, 2.1, 2.3, 2.8], "600 K": [2.4, 2.4, 2.4, 2.3], "900 K": [2.2, 2.2, 2.2, 2.0]}, "highest_power_factor_over_relaxation_time_1e10_W_per_m_K2_s": {"300 K": 18, "600 K": 36, "900 K": 41}, "doping_at_that_power_factor_per_cm3": {"300 K": 5e+20, "600 K": 6e+20, "900 K": 7e+20}, "seebeck_coefficient_at_that_power_factor_microvolt_per_K": {"300 K": -114, "600 K": -166, "900 K": -185}, "gap_of_these_bands_eV": 2.36}, "structure": {"cell": {"a": 6.344, "b": 10.894, "c": 12.715}, "sites": [["Rb", "8i", 0, 0, 0.3479], ["Pt", "4a", 0, 0, 0], ["Pt", "8e", 0.25, 0.25, 0], ["S", "16m", 0, 0.1671, 0.1172]], "relaxed_in": "r²SCAN+rVV10", "starting_structure": "a measured one from the Crystallography Open Database"}, "ground_state": {"method": "r²SCAN+rVV10", "program": "dft", "energy_above_hull_meV_per_atom": 16, "magnetic_order": "none"}, "notes_on_the_results": {"notes": ["The bands are r²SCAN's, corrected by a fit to HSE06's own levels at 38 k-points. Near the edges the fit misses a point that is left out of it by about 7 meV, on average.", "The bands have a gap of 2.36 eV, against a gap of 1.56 eV in r²SCAN with spin–orbit coupling.", "Within 0.3 eV of their bottom, the conduction bands have minima at a point near k = (0.42, 0, 1) (2 valleys), at a point near k = (0, 0.67, 1) (2 valleys, 0.07 eV higher) and at the zone-boundary point k = (0, 1, 0) (one valley, 0.28 eV higher). Here k is in the reciprocal axes of the conventional cell. Valleys with a barrier of under 15 meV between them count as one."]}, "run_times": {"this_property": ["r²SCAN single point, 2 runs (9 atoms): 6 s (45 k-points) and 10 s (180 k-points) on 4 vCPUs (AMD EPYC).", "r²SCAN single point with band energies, 3 runs (9 atoms, 45 k-points): from 6 s (bands at 15 k-points) to 13 s (bands at 60 k-points) on 4 vCPUs (AMD EPYC), summing to 27 s.", "r²SCAN+SOC single point with band energies, 7 runs (9 atoms, 45 k-points): from 7 s (bands at 13 k-points) to 32 s (bands at 84 k-points) on 16 vCPUs, summing to 2.2 min.", "Gaussian-process model of a hybrid's correction to the bands, 3 runs: 1 to 2 s each on 4 vCPUs (AMD EPYC), summing to 5 s.", "HSE06+SOC single point with band energies, 2 runs (9 atoms, 3×3×3 k-mesh, light settings): 79 s (bands at 12 k-points) and 2.1 min (bands at 18 k-points) on 16 vCPUs (Intel Xeon).", "BoltzTraP2, band interpolation and Boltzmann transport (9 atoms, 7 bands, 268 irreducible k-points): 5 s on 4 vCPUs (AMD EPYC).", "BoltzTraP2, band interpolation and search for valleys (9 atoms, 7 bands, 268 irreducible k-points): 3 s on 4 vCPUs (AMD EPYC).", "Together these used 93 vCPU-minutes."]}}